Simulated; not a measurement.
{"formula": "Ni3Ir2B2", "space_group": "C2/m", "property": "optical response and colour of a metal", "method": {"name": "r²SCAN", "program": "dft", "known_error": "In our tests on 21 metals, its reflectance near 633 nm missed the measured one by 4 percentage points in the median, but by 19 to 28 in copper, TiN and AuAl₂, and in an earlier test by 38 in VN."}, "notes": ["The spectrum is that of independent particles, without local fields or spin–orbit coupling. The free electrons' damping isn't calculated, but taken as 0.1 eV. The transitions between bands are smeared by 0.1 eV, and their lifetimes, which would smooth peaks and dips, are left out.", "A reflectance is a flat surface's at normal incidence, and the colour is that of its mirror reflection in daylight. They and ε are means over polarisations. The film is free-standing and has that mean ε, and the sunlight is AM1.5G. The sphere is far smaller than the wavelength, and a value for a range is a mean over photon energy.", "The lowest plasmon is taken as the first energy at which ε₁ rises through zero with an ε₂ under 2, or under 5 if that zero is sharp. The strongest peak of energy loss can lie far higher. Over 8 eV ε₁ often grazes zero, so the plasmon can be many eV wide, and another zero could have counted. Its energy hasn't been tested against measurement."], "values": {"unscreened_plasma_energy_of_free_electrons_eV": 4.09, "least_unscreened_plasma_energy_over_polarisations_eV": 3.42, "polarisation_of_plasmon_and_onset": "in the direction in which the crystal conducts best", "lowest_plasmon_eV": 23.57, "interband_onset_eV": null, "reflectance_percent": {"450 nm": 47, "550 nm": 54, "633 nm": 59, "650 nm": 60}, "permittivity_at_633_nm": {"ε1": -5.9, "ε2": 18}, "interband_ε2": {"0.5 eV": 80, "0.75 eV": 73, "1 eV": 53, "1.25 eV": 38, "1.5 eV": 28, "2 eV": 18, "3 eV": 14, "5 eV": 8.8}, "plasmonic_quality_−ε1/ε2_at_633_nm": 0.32, "colour_CIELAB": {"L*": 79, "a*": 2, "b*": 7, "C*": 7}, "sunlight_absorbed_by_an_opaque_piece_percent": 37, "daylight_through_a_10_nm_film_percent": 27, "width_of_hyperbolic_range_eV": 0.0, "absorption_of_a_small_sphere_in_water_um2_per_um3": {"400 to 700 nm": 17, "700 to 1350 nm": 4.2}, "mean_interband_ε2_from_800_to_2500_nm": 53}, "structure": {"cell": {"a": 8.213, "b": 2.807, "c": 6.725, "beta": 113.44}, "sites": [["Ni", "2a", 0, 0, 0], ["Ni", "4i", 0.1178, 0, 0.4327], ["Ir", "4i", 0.3359, 0, 0.1975], ["B", "4i", 0.3457, 0, 0.7575]], "relaxed_in": "r²SCAN", "starting_structure": "a calculated one from the Alexandria database"}, "ground_state": {"method": "r²SCAN", "program": "dft", "energy_above_hull_meV_per_atom": 59, "magnetic_order": "none"}, "notes_on_the_results": {"notes": ["The free electrons' plasma energy is 4.09 eV (4.4 at 9° from a, 4.3 along b and 3.4 nearly perpendicular to the ab plane). The plasmon is given for light polarised in the direction in which the crystal conducts best. That polarisation's ε₁ first rises through zero at 2.51 eV, but with an ε₂ of 11 that is too damped to count as a plasmon. The lowest zero that is sharp, or has little loss, is the plasmon at 23.57 eV.", "For light polarised in the direction in which the crystal conducts best, the ε₂ of the transitions between bands is already over 1 at 0.3 eV, the lowest energy that is looked at, so no onset is given. A clear window, in which it stays under 1 just above the plasmon, is looked for only where the plasmon lies under 5 eV.", "At 633 nm, depending on the polarisation, the reflectance runs from 54 to 63%, a contrast of 8 points by the unrounded values.", "The absorption of a small sphere of it in water has no strong, clear peak between 0.5 and 5 eV, but rises to 55 μm² per μm³ by 5 eV. The sphere's plasmon needs ε₁ near −3.5 and a small ε₂.", "From 2.19 eV to 6.28 eV, ε₁ is negative for one polarisation and positive for another, and that is the widest of several such stretches. But to count as hyperbolic it has to be larger in size than ε₂ in both, and no such range is 0.05 eV wide. Within that stretch it comes nearest at 4.16 eV, where ε is −3.3 + 9.6i along b and 3.4 + 9.7i at 11° from a."]}, "run_times": {"this_property": ["r²SCAN single point with independent-particle optics (7 atoms, 810 k-points, 100 bands, k·p interpolation between the k-points): 2.8 min on 4 vCPUs (AMD EPYC)."]}}